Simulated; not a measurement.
{"formula": "K2ZnSnO4", "space_group": "I-4", "property": "Mössbauer parameters", "of": {"nucleus": "119Sn"}, "method": {"name": "r²SCAN", "program": "dft", "known_error": "In our tests its isomer shifts missed 27 measured ones by 0.12 mm/s on average, and its splittings were typically a quarter off, and too large for tin(II)."}, "notes": ["The parameters are for atoms at rest. Velocities are for the γ ray of 23.87 keV. The splitting has the sign of eQVzz, for the excited level's tabulated quadrupole moment Q of −132 mb (Stone, IAEA, INDC(NDS)-0833, 2021).", "The isomer shift is against CaSnO₃ or SnO₂, from the density at the nucleus by a straight line that is fitted to the measured shifts of 27 sites. How well it ranks similar crystals hasn't been tested.", "Spin–orbit coupling is left out, which can move the gradients at and beside Sn. In our tests it moved some heavy elements' by next to nothing, and Bi's in Bi₂Se₃ by over half.", "The remaining notes are on the crystal's structure and ground state.", "The gap of an oxide of Zn, Cd, In or tetravalent Sn in r²SCAN is often half the real one."], "values": {"sites": {"Sn": {"isomer_shift_mm_per_s": 0.61, "quadrupole_splitting_mm_per_s": -0.5, "Vzz_1e21_V_per_m2": 6.02, "asymmetry": 0, "Vzz_axis": "along c"}}}, "structure": {"cell": {"a": 5.877, "c": 7.645}, "sites": [["K", "2a", 0, 0, 0], ["K", "2c", 0, 0.5, 0.25], ["Zn", "2b", 0, 0, 0.5], ["Sn", "2d", 0, 0.5, 0.75], ["O", "8g", 0.1505, 0.2561, 0.618]], "relaxed_in": "r²SCAN", "starting_structure": "a calculated one from the Alexandria database"}, "ground_state": {"method": "r²SCAN", "program": "dft", "energy_above_hull_meV_per_atom": 26, "magnetic_order": "none"}, "notes_on_the_results": {"notes": ["By Löwdin's projections, Sn's valence shell holds 0.89 s and 1.58 p electrons, of which the p orbital along the axis of Vzz holds 0.54 electrons, and the two across it 0.52 each on average. These counts move charge from anions to cations, so they compare only between sites with like neighbours, and to about 0.03 electron. In our tests an imbalance of under 0.2 electron followed the gradient poorly. In a few test crystals an s electron was worth about +3.6 mm/s of shift, and a p electron −0.4."]}, "run_times": {"this_property": ["r²SCAN single point with electric field gradients (8 atoms, 7×7×7 k-mesh): 17 s on 4 vCPUs (Intel Xeon).", "r²SCAN single point (8 atoms, 7×7×7 k-mesh): 13 s on 4 vCPUs (Intel Xeon).", "Together these used 2.0 vCPU-minutes."]}}